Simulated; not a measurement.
{"formula": "Sc2FeZn3", "space_group": "R-3m", "property": "orbital make-up of the electronic states", "method": {"name": "r²SCAN, with Löwdin's projections of the states", "program": "our DFT code", "known_error": "In our tests on 61 crystals, our DFT code and VASP agreed within 0.05 eV on a centre and 1 point on a share nine times in ten, but another choice of orbitals often changes a share by 10 to 60% of itself, and typically moves a centre by 0.1 eV, or by 0.3 for an early metal's d and 0.7 for a metal's p."}, "notes": ["Our DFT code projects the states on free atoms' orbitals, made orthogonal by Löwdin's method, and our own script averages over energy, so counts and shares are approximate.", "A shell's centre is the mean energy of the middle 80% of its filled states, over all its element's atoms, and its marks are the means around their 10% and 90% points. Its count includes its share of the bonds, so a formally empty shell has one too.", "In our tests against measurement (in arXiv:1505.05245 and arXiv:2007.11150), r²SCAN put the d states of Zn and Cd 1.6 to 3.2 eV too high.", "Energies are from the Fermi level, and states are counted down to −12 eV, or −17 for Sc 3d and Zn 3d. A shell may have gaps between its marks, so its centre is a mean and needn't be a level. Weight in a distant band can pull a mark far out, and the centre too.", "Densities of states are of both spins, and are converged to about 5%, except beside narrow peaks and in dips. Those at the Fermi level are averaged over about 0.1 eV, so beside a steep edge they take in its tail.", "The rest of the states lies in shells that aren't named, such as most elements' outer s, or in no orbital, as between the atoms. Most metals' empty p shells aren't projected on, so their neighbours' counts and shares take in part of that weight.", "The d shell of Sc is wide enough to take in part of the neighbours' states, so its weight in the filled states and at the Fermi level can be too high.", "The remaining notes are on the crystal's structure and ground state.", "r²SCAN puts the magnetic metals Cr, Fe and Co too low in energy beside many of their compounds, so one that has been made can seem unstable, most of all where that element is among its competing phases.", "r²SCAN can give a metal moments that are too large, or that the real one lacks, and can choose the wrong order."], "values": {"filled_shells": {"Sc 3d": {"electrons_per_atom": 2.1, "centre_eV": -1.54, "lower_mark_eV": -5.0, "upper_mark_eV": -0.3}, "Fe 3d": {"electrons_per_atom": 6.8, "centre_eV": -2.5, "lower_mark_eV": -3.7, "upper_mark_eV": -0.6}, "Zn 3d": {"electrons_per_atom": 9.9, "centre_eV": -7.32, "lower_mark_eV": -7.8, "upper_mark_eV": -6.9}}, "states_at_the_fermi_level_per_eV_per_atom": 0.63, "mean_states_per_eV_per_atom_in_ranges_from_the_fermi_level": {"−1.5 to 0 eV": 0.74, "−0.3 to 0 eV": 0.61, "0 to 0.3 eV": 0.64, "0 to 1.5 eV": 0.85}, "shares_at_the_fermi_level_percent": {"Sc 3d": 45, "Fe 3d": 28, "Zn 3d": 1, "the rest": 27}, "states_at_the_fermi_level_per_eV_per_atom_of_its_element": {"Sc 3d": 0.85, "Fe 3d": 1.05, "Zn 3d": 0.015}}, "structure": {"cell": {"a": 5.152, "c": 12.692}, "sites": [["Sc", "6c", 0, 0, 0.3731], ["Fe", "3a", 0, 0, 0], ["Zn", "9d", 0.5, 0, 0.5]], "relaxed_in": "r²SCAN", "starting_structure": "a calculated one from the Alexandria database"}, "ground_state": {"method": "r²SCAN", "program": "our DFT code", "energy_above_hull_meV_per_atom": 66, "magnetic_order": "ferromagnetic"}, "notes_on_the_results": {"notes": ["Within 1.5 eV of the Fermi level the density of states, per eV and atom and averaged over about 0.1 eV, is highest (1.12) at −0.65 eV. Within 1.5 eV of the Fermi level it is lowest (0.54) at the lower end of that range."]}, "run_times": {"this_property": ["Our DFT code, r²SCAN single point with density of states (6 atoms, 9×9×9 k-mesh, 16×16×16 k-mesh for the density of states, spin-polarised): 32 s on 16 vCPUs (AMD EPYC)."]}}